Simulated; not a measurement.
{"formula": "MoSeS", "space_group": "P-6m2", "property": "doping limits", "method": {"name": "r²SCAN+rVV10 supercells of the charged native defects, at one k-point, corrected for their size, and set against HSE06's band edges", "program": "VASP 6.6.1, with our DFT code for the band edges and the permittivity, and pydefect 0.10.1 for the correction", "known_error": "Where two crystals' limits differed by 0.75 eV or more, the one with the lower value had reached the higher measured carrier density in 26 of 26 p-type pairs, mostly against three oxides, and 36 of 47 n-type ones, and in wide gaps the limits can be too hopeful by 0.7 eV or more."}, "notes": ["The limits are from vacancies of Mo, Se and S; interstitial Mo, Se and S; the antisites S on Mo, Se on Mo, Mo on S and Mo on Se. Net charges are in brackets, with any spin. With its electrons paired, each is taken at its usual charges, or, if it has none, at growing charges of both signs, up to one that is too great for it, and beyond 4 only as far as its ions' full charges lead. Unpaired electrons are tried where one of those states has a level for them. A listed state needn't be the defect's stable one anywhere in the gap, and at a high charge may include carriers that the host traps beside it. The supercell has 54 atoms, and its images lie 9.7 Å apart. There, at one mean-value k-point, away from Γ, VASP relaxed 98 defect structures with PBEsol, and then, with r²SCAN+rVV10, each defect's best at each charge that it held. A relaxation stops, often at its first step in the second functional, once it is predicted to gain under 4 meV more in the first or 8 meV in the second, and that gain is counted. One that runs out of steps may have up to 50 meV left. The size correction (after Kumagai and Oba) uses a static permittivity of 6.4 to 15.8 by axis.", "A limit is the Fermi level at which the first of these native defects costs nothing, and says nothing of whether a dopant dissolves or is shallow."], "caution": "Some of these results are doubtful; see the notes after them.", "values": {"host_band_gap_eV": 0.99, "p_type_limit_above_valence_band_eV": -1.39, "n_type_limit_below_conduction_band_eV": -1.61, "growth_for_these_limits": "the best for each doping", "are_only_lower_bounds": true}, "structure": {"cell": {"a": 3.237, "c": 12.766}, "sites": [["Mo", "1a", 0, 0, 0], ["Mo", "1d", "1/3", "2/3", 0.5], ["Se", "2g", 0, 0, 0.3683], ["S", "2h", "1/3", "2/3", 0.1204]], "relaxed_in": "r²SCAN+rVV10", "starting_structure": "a calculated one from the Alexandria database"}, "ground_state": {"method": "r²SCAN+rVV10", "program": "our DFT code", "energy_above_hull_meV_per_atom": 13, "magnetic_order": "none"}, "notes_on_the_results": {"notes": ["Aligned by the mean electrostatic potential, HSE06's valence-band top lies 0.25 eV below r²SCAN+rVV10's, and its conduction-band bottom 0.06 eV above r²SCAN+rVV10's, whose gap is 0.67 eV with the supercell's settings. The chemical potentials are bounded by the crystal's competing phases, calculated in our DFT code with r²SCAN+rVV10 at 0 K. Any lower form of its own formula is ignored. These energies put the crystal 13 meV per atom above its competing phases of other formulas, which is within the functional's error, so it is taken as level with them, which narrows the chemical potentials' range or fixes them.", "p-type limit: −1.39 eV, counted from the valence-band top into the gap, and so inside the band. Only with the Fermi level there would interstitial Mo (3+, spin 3/2) cost nothing. This is with chemical potentials, counted from the elements at 0 K, of −2.27 eV for Mo, 0.00 eV for Se and −0.35 eV for S, in equilibrium with elemental Se, solid MoS₂ from the Materials Project and solid Mo₃Se₄S₂ from our own calculations. The limit depends on how stable solid Mo₃Se₄S₂ really is, for which only a predicted structure was used.", "In that growth, with the Fermi level at the valence-band top, the formation energies, in the order in which the donors would pin it, are 4.18 eV for interstitial Mo (3+, spin 3/2), 5.98 eV for interstitial Mo (4+), 3.91 eV for S on Mo (2+), 4.05 eV for Se on Mo (2+), 5.41 eV for interstitial Mo (2+), 6.22 eV for Mo on Se (2+), 3.40 eV for S on Mo (+, spin 1/2), 3.47 eV for Se on Mo (+, spin 1/2), 7.17 eV for Mo on S (2+), 5.78 eV for interstitial Mo (+, spin 3/2), 6.23 eV for Mo on Se (+, spin 1/2) and 6.33 eV for Mo on S (+, spin 1/2). Where a defect costs more at a greater charge, by these energies it never takes that charge with the Fermi level in the gap. Interstitial Mo (3+, spin 3/2) has 3 S at 2.46 Å and 3 Se at 2.55 Å.", "n-type limit: −1.61 eV, counted from the conduction-band bottom into the gap, and so inside the band. Only with the Fermi level there would the S vacancy (2−, spin 1) cost nothing. This is in the same growth. The limit depends on how stable solid Mo₃Se₄S₂ really is, for which only a predicted structure was used.", "In that growth, with the Fermi level at the conduction-band bottom, the formation energies, in the order in which the acceptors would pin it, are 3.22 eV for the S vacancy (2−, spin 1), 3.30 eV for the Se vacancy (2−), 3.56 eV for the Mo vacancy (2−), 3.69 eV for Se on Mo (2−), 3.88 eV for S on Mo (2−), 4.11 eV for interstitial S (2−), 4.39 eV for interstitial Se (2−), 2.77 eV for the S vacancy (−, spin 1/2), 2.96 eV for the Se vacancy (−, spin 1/2), 3.35 eV for the Mo vacancy (−, spin 1/2), 3.46 eV for Se on Mo (−, spin 1/2), 3.59 eV for S on Mo (−, spin 1/2), 4.03 eV for interstitial S (−, spin 1/2), 4.18 eV for interstitial Se (−, spin 1/2) and 7.49 eV for Mo on S (−, spin 1/2). Where a defect costs more at a greater charge, by these energies it never takes that charge with the Fermi level in the gap. Around the S vacancy (2−, spin 1), its 3 nearest Mo (at first 2.42 Å away) move about 0.05 Å outwards.", "The S vacancy (2+), the S vacancy (+), the Se vacancy (2+), the Se vacancy (+), interstitial Mo (5+), S on Mo (4+), S on Mo (3+), Se on Mo (4+), Se on Mo (3+), Mo on S (4+), Mo on S (3+), Mo on Se (4+) and Mo on Se (3+) are left out, since each doesn't hold that charge here, and takes electrons from the valence band or from distant atoms. The Mo vacancy (4−), the Mo vacancy (3−), S on Mo (4−), S on Mo (3−), Se on Mo (4−), Se on Mo (3−), Mo on S (2−), Mo on Se (2−) and Mo on Se (−) are left out, since each doesn't hold that charge here, and gives electrons to the conduction band or to distant atoms. Whether a defect holds a charge was tested only in PBEsol or r²SCAN, so a state that is left out might be held with the Fermi level between r²SCAN's band edge and HSE06's. Both limits lie beyond r²SCAN's own band edges, so such a state could pin the Fermi level sooner. A hole or an electron in a wide orbital that is made of a band's own states is taken to move with that band's edge from r²SCAN to HSE06. The formation energies above include that change, which is 0.50 eV for interstitial Mo (4+), 0.50 eV for S on Mo (2+), 0.50 eV for Se on Mo (2+), 0.50 eV for Mo on S (2+), 0.13 eV for interstitial Se (2−) and 0.19 eV for Mo on S (−, spin 1/2). Far inside a band, a charge state that wasn't calculated can form first. So may one that the defect doesn't hold at the band's edge. Such a limit can therefore be too hopeful, by up to about 1 eV.", "A separate study of Se on S found a state at a charge of −1 that isn't counted here. In the same growth it would put the n-type limit at −0.49 eV, so the one that is given may be too hopeful.", "The remaining notes are on the crystal's structure and ground state.", "At its size, the gap in r²SCAN+rVV10 is typically 20 to 40% too narrow, by our tests, and can be under half the real one."]}, "run_times": {"this_property": ["Our DFT code, r²SCAN single point, 2 runs (6 atoms): 5 s (98 k-points) and 7 s (432 k-points) on 4 vCPUs (AMD EPYC).", "Our DFT code, r²SCAN single point with band energies, 3 runs (6 atoms): from 6 s (300 k-points, bands at 13 k-points) to 13 s (300 k-points, bands at 124 k-points) on 4 vCPUs (AMD EPYC), summing to 30 s.", "Our DFT code, HSE06 single point with band energies (6 atoms, 243 k-points, bands at 2 k-points): 40 s on 16 vCPUs (AMD EPYC).", "Our DFT code, HSE06 single point (6 atoms, 243 k-points): 28 s on 16 vCPUs (AMD EPYC).", "Our DFT code, r²SCAN DFPT Γ-point phonons, permittivity and Born charges with their ground state (6 atoms, 300 k-points, further k-points of its own for the field's response): 24 s on 16 vCPUs (AMD EPYC).", "pydefect, finite-size charge corrections, 135 runs: 1 to 3 s each on 4 vCPUs, summing to 5.2 min.", "Its runs, timed or not, include those on the perfect crystal, and any on an element, but not those behind its hull of competing phases."]}}